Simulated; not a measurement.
{"formula": "Bi2In3O8", "space_group": "C2/m", "property": "Bader charges", "method": {"name": "r²SCAN, with Bader's analysis of the density", "program": "our DFT code", "known_error": "In our tests on over 100 crystals, our DFT code's and VASP's mean charges of an element differed by 0.01 e in the median, and by about 0.3 e at most, in perchlorates, where our DFT code's match a calculation with all the electrons."}, "notes": ["A Bader charge is not an oxidation state: in a salt it's usually smaller, and in an alloy it also counts how the atoms share the space.", "Our own script averages the atoms' charges, and gives any maximum of the density on a bond between two like atoms of a non-metal or metalloid to those atoms.", "Electrons between the atoms, as in an electride, count as an atom's unless the density has a maximum there.", "The values leave out spin–orbit coupling.", "The remaining notes are on the crystal's structure and ground state.", "Without a U, r²SCAN can turn an insulating oxide or halide with moments into a metal.", "r²SCAN can give a metal moments that are too large, or that the real one lacks, and can choose the wrong order."], "caution": "The crystal's structure or ground state is in some doubt; see the notes after the results.", "structure": {"cell": {"a": 11.556, "b": 6.495, "c": 5.45, "beta": 112.24}, "sites": [["Bi", "4i", 0.2865, 0, 0.835], ["In", "2a", 0, 0, 0], ["In", "4h", 0, 0.259, 0.5], ["O", "4i", 0.1056, 0, 0.4276], ["O", "4i", 0.396, 0, 0.5878], ["O", "8j", 0.1193, 0.2273, 0.9176]], "relaxed_in": "r²SCAN", "starting_structure": "a calculated one from the Alexandria database"}, "values": {"mean_charges_e": {"Bi": 2.07, "In": 1.94, "O": -1.24}, "mean_basin_volumes_Å3": {"Bi": 18.9, "In": 11.6, "O": 14.6}}, "ground_state": {"method": "r²SCAN", "program": "our DFT code", "energy_above_hull_meV_per_atom": 101, "magnetic_order": "ferromagnetic", "kind_of_order_is_decided_in_this_method": false}, "notes_on_the_results": {"notes": ["The remaining notes are on the crystal's structure and ground state.", "The magnetic order is undecided, since no order with opposed spins was tried.", "By the formula's charges, its Bi has a partly filled s shell, so in the real crystal those ions may split into two valences, and have no moments. In our tests the lowest forms of BaBiO₃, SrBiO₃ and BiO₂ had two Bi sites and no moments."]}, "run_times": {"this_property": ["Our DFT code, r²SCAN single point with Bader charges (13 atoms, 512 k-points, spin-polarised): 45 s on 16 vCPUs (AMD EPYC)."]}}